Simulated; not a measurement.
{"formula": "K3Ce3PuO8", "space_group": "R-3m", "property": "altermagnetism and spin splitting", "method": {"name": "r²SCAN+U (U = 1 eV on Ce and 1 eV on Pu)", "program": "dft", "known_error": "Its classing of a given order agreed with a second analysis for all 137 antiferromagnets in our tests, so it is as sure as the calculated order and structure."}, "notes": ["The values leave out spin–orbit coupling.", "The remaining notes are on the crystal's structure and ground state.", "The moments on plutonium are the spins alone, without the orbital moment, which opposes the spin and is usually as large or larger. The real moments on plutonium, and their order, may be quite different, or they may vanish.", "In our tests on UO₂, CeO₂ and CeF₃, the gap in r²SCAN+U was about 1 to 3 eV too narrow (against the measured gaps in Chen and Kaltsoyannis, J. Phys. Chem. C 126, 11426, 2022; Lukens et al., Chemical Science, 2023; and Itoh et al., Journal of Luminescence, 2009).", "r²SCAN+U can choose the wrong magnetic order, or give one to a crystal that really has none."], "caution": "The crystal's structure or ground state is in some doubt; see the notes after the results.", "structure": {"cell": {"a": 7.259, "c": 18.745}, "sites": [["K", "9d", 0.5, 0, 0.5], ["Ce", "9e", 0.5, 0, 0], ["Pu", "3a", 0, 0, 0], ["O", "6c", 0, 0, 0.2701], ["O", "18h", 0.1567, 0.8433, 0.0589]], "relaxed_in": "r²SCAN+U (U = 1 eV on Ce and 1 eV on Pu)", "starting_structure": "a calculated one from the Alexandria database"}, "values": {"is_altermagnet": false, "largest_spin_moment_within_a_sphere_μB": 3.62}, "ground_state": {"method": "r²SCAN+U", "program": "dft", "energy_above_hull_meV_per_atom": 40, "magnetic_order": "antiferromagnetic"}, "notes_on_the_results": {"notes": ["In the calculated order, Pu spins are parallel out to 7.26 Å, and opposed in all of the Pu–Pu pairs at 7.52 Å and in all at 10.45 Å. In the calculated order, Ce spins are parallel out to 6.29 Å, and opposed in all of the Ce–Ce pairs at 6.59 Å and in none at 7.26 Å. The real crystal's pattern can be another.", "It isn't an altermagnet, since a translation takes one spin's atoms to the other's, which makes the two spins' bands the same at every k-point. None of the orders that were searched is one.", "The remaining notes are on the crystal's structure and ground state.", "An order of the f orbitals shifts atoms by up to 0.01 Å, which is averaged out in the structure that is given."]}}